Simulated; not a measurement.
{"formula": "Mg2Ga2Se4S", "space_group": "P-3m1", "property": "refractive index and optical absorption", "method": {"name": "r²SCAN+rVV10 by independent particles, moved to HSE06's gap, without excitons, local fields, phonons or spin–orbit coupling", "program": "dft", "known_error": "In our tests on 54 crystals with direct gaps over 1.2 eV, it missed the refractive index measured below the gap by 3% on average, while Abbe numbers were about a quarter too high, and absorption near the edge was often only half the measured."}, "notes": ["Local fields would lower the index and the absorption most for light polarised perpendicular to its layers. In our tests on four layered semiconductors, that index less the one within the layers was 0.2 to 0.6 too high, so a large birefringence may be half the real one, and a small one many times too small or of the wrong sign.", "The onsets share the error of HSE06's gap. In our tests on 150 semiconductors to which it gave 1 to 4 eV, HSE06 missed the measured gap by 0.3 eV on average, and was up to about 1 eV too narrow in ionic ones.", "The remaining notes are on the crystal's structure and ground state.", "The gap in r²SCAN+rVV10 is typically 20 to 30% too narrow, by our tests."], "caution": "Some of these results are doubtful; see the notes after them.", "structure": {"cell": {"a": 3.838, "c": 15.874}, "sites": [["Mg", "2d", "1/3", "2/3", 0.0936], ["Ga", "2d", "1/3", "2/3", 0.6725], ["Se", "2d", "1/3", "2/3", 0.3966], ["Se", "2d", "1/3", "2/3", 0.8175], ["S", "1a", 0, 0, 0]], "relaxed_in": "r²SCAN+rVV10", "starting_structure": "a calculated one, made by putting other elements into a structure from the Materials Project or the Crystallography Open Database and relaxing it with the learned potential PET-OMat"}, "values": {"refractive_index_at_long_wavelengths": 2.47, "electronic_permittivity": 6.11, "refractive_index_at_589_nm": 2.63, "refractive_index_at_589_nm_by_polarisation": {"across c": 2.57, "along c": 2.74}, "birefringence_at_long_wavelengths": 0.113, "birefringence_at_589_nm": 0.17, "abbe_number": null, "onset_of_direct_absorption_at_1_per_μm_eV": 2.48, "onset_above_band_gap_eV": 0.85, "onset_of_direct_absorption_at_10_per_μm_eV": 3.45, "direct_absorption_at_589_nm_per_μm": 0.47, "efficiency_of_an_ideal_solar_cell_0.5_μm_thick_by_direct_absorption_percent": 14.5}, "ground_state": {"method": "r²SCAN+rVV10", "program": "dft", "energy_above_hull_meV_per_atom": 21, "magnetic_order": "none"}, "notes_on_the_results": {"notes": ["Every transition is moved up by 0.47 eV, which makes the least direct gap 1.63 eV, as in HSE06. That is also its band gap.", "The transition across r²SCAN+rVV10's least direct gap, at Γ, is weak: its Kane energy 2|p|²/m is 0.70 eV, as a mean over polarisations (1.1 across c and 0.00 along c). That is summed over the 2 transitions within about 0.03 eV of the lowest. The first transition at that point whose mean Kane energy is 1 eV or more lies 0.80 eV higher.", "Direct absorption that is under 1 per μm, but can still matter in a thick piece, begins at the least direct gap of 1.63 eV.", "Some polarisation reaches 1 per μm at 2.45 eV, and at 2.65 eV all of them do, a spread of 0.20 eV. By axis, it is first reached at 2.65 eV across c and 2.45 eV along c.", "Up to 9 eV, the mean ε₂, smoothed, has peaks of 12 at 5.5 eV and 11 at 7.3 eV.", "Light of 589 nm lies above the direct gap, so the index there is the real part of a complex one, which we haven't tested and which can change fast with the wavelength. The mean index rises by 0.1423 from 656 to 486 nm, for an Abbe number of 11.5, which doesn't count, since the crystal absorbs at or near those wavelengths.", "Sunlight (AM1.5G) offers 24.7 mA/cm² above the band gap of 1.63 eV, of which a film 500 nm thick on a mirror, with no reflection at its front, absorbs 12.0. With only the radiative loss of a perfect absorber with that gap, a film's efficiency would be 14.5%.", "Spin–orbit coupling, which is left out, narrows the least direct gap by 0.14 eV, and may move the onsets by as much."]}, "run_times": {"this_property": ["HSE06 single point with band energies (9 atoms, 98 k-points, bands at 1 k-point): 30 s on 16 vCPUs (AMD EPYC).", "r²SCAN+rVV10 single point with independent-particle optics, 2 runs (9 atoms, 144 k-points): 19 s (1 k-point for the optics, 14 empty bands) and 3.4 min (39 empty bands) on 4 vCPUs (AMD EPYC).", "Together these used 23 vCPU-minutes."]}}